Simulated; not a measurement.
{"formula": "Al6(BO3)5F3", "space_group": "P6_3/m", "property": "surface energy and band edges", "of": {"face": "(1 0 -1 0)", "termination": "half a plane of F, with 2 O at 0.45 Å beneath it as cut"}, "method": {"name": "r²SCAN on a slab, with HSE06 for the band edges that are marked so", "program": "dft", "known_error": "In our tests on ten faces, ionisation energies were on average 0.4 eV off in HSE06 and 0.8 in r²SCAN, and up to 1.1 and 1.7 too low (MgO), and seven faces' affinities 0.3 and 0.4 eV off on average, and up to 0.9 and 1.2; the surface energy is untested."}, "notes": ["The band edges are the crystal's own, and leave out the face's states in the gap.", "The cut leaves half of one plane on each side, and a face that ends in a whole plane can have very different values.", "The cut breaks 11.4 Al–O (1.89 to 1.90 Å) bonds per nm², for the two new faces together.", "The slab is bare and stoichiometric. A learned potential (PET-OMat) chose its cut and starting positions, from which r²SCAN relaxed it, with its middle held. A reconstruction may have been missed.", "The remaining notes are on the crystal's structure and ground state.", "The gap in r²SCAN is typically 20 to 30% too narrow, by our tests."], "caution": "Some of these results are doubtful; see the notes after them.", "structure": {"cell": {"a": 8.558, "c": 8.172}, "sites": [["Al", "12i", 0.0152, 0.3525, 0.0753], ["B", "4f", "1/3", "2/3", 0.5543], ["B", "6h", 0.2335, 0.231, 0.25], ["O", "6h", 0.3029, 0.1167, 0.25], ["O", "12i", 0.0884, 0.8035, 0.1017], ["O", "12i", 0.1501, 0.561, 0.5545], ["F", "6h", 0.1128, 0.5001, 0.25]], "relaxed_in": "r²SCAN", "starting_structure": "a measured one from the Crystallography Open Database", "slab": {"atoms": 174, "thickness_A": 22.2, "surface_cell": {"a": 8.17, "b": 8.56, "gamma": 90.0}}}, "values": {"surface_energy_J_per_m2": 1.22, "ionisation_energy_eV": 8.92, "electron_affinity_eV": 1.89, "ionisation_energy_hse06_eV": 9.78, "electron_affinity_hse06_eV": 1.57, "gap_at_face_eV": 5.25, "filled_surface_states_above_valence_top_eV": 1.17, "empty_surface_states_below_conduction_bottom_eV": 0.6, "tensile_surface_stress_averaged_over_directions_N_per_m": 2.1, "outer_atoms_move_out_from_slab_middle_A": {"F": 0.0}}, "ground_state": {"method": "r²SCAN", "program": "dft", "energy_above_hull_meV_per_atom": 0, "magnetic_order": "none"}, "notes_on_the_results": {"notes": ["The gap is wider than any in our tests, so the band edges may be off by more than in those."]}, "run_times": {"this_property": ["The learned potential PET-OMat, first guess at the structure, which DFT may not use (58 atoms): 14 s on 4 vCPUs (AMD EPYC).", "The learned potential PET-OMat, screening and relaxations of candidate slabs, 5 runs: from 8 s (at most 128 atoms) to 17 min (at most 200 atoms, 3 faces) on 16 vCPUs, summing to 32 min.", "r²SCAN relaxation in a fixed cell, 6 runs (4 k-points, cell with vacuum): from 16 s (116 atoms, 7 steps) to 6.9 min (290 atoms, 14 steps) on 16 vCPUs, summing to 10 min.", "r²SCAN single point, 12 runs: from 6 s (58 atoms, 36 k-points) to 21 min (290 atoms, 25 k-points, cell with vacuum) on 16 vCPUs, summing to 33 min.", "r²SCAN single point, 2 runs (58 atoms): 12 s (3×3×3 k-mesh) and 29 s (28 k-points) on 4 vCPUs (AMD EPYC).", "r²SCAN single point with band energies, 3 runs (cell with vacuum): from 81 s (174 atoms, 9 k-points, bands at 8 k-points) to 2.7 min (290 atoms, 4 k-points, bands at 14 k-points) on 16 vCPUs, summing to 6.5 min.", "r²SCAN single point with band energies (58 atoms, 3×3×3 k-mesh, bands at 1 k-point): 18 s on 4 vCPUs (AMD EPYC).", "HSE06 single point with band energies (58 atoms, 3×3×3 k-mesh, bands at 1 k-point): 57 s on 16 vCPUs (AMD EPYC).", "HSE06 single point, 2 runs (116 atoms, 4 k-points, cell with vacuum): 63 s to 2.7 min each on 16 vCPUs (Intel Xeon).", "Together these used 23 vCPU-hours.", "These runs were for 4 cuts of its faces together."]}}